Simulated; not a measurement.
{"formula": "Y2O3", "space_group": "Ia-3", "property": "orbital make-up of the electronic states", "method": {"name": "r²SCAN, with Löwdin's projections of the states", "program": "our DFT code", "known_error": "In our tests on 61 crystals, our DFT code and VASP agreed within 0.05 eV on a centre and 1 point on a share nine times in ten, but another choice of orbitals often changes a share by 10 to 60% of itself, and typically moves a centre by 0.1 eV, or by 0.3 for an early metal's d and 0.7 for a metal's p."}, "notes": ["Our DFT code projects the states on free atoms' orbitals, made orthogonal by Löwdin's method, and our own script averages over energy, so counts and shares are approximate.", "A shell's centre is the mean energy of the middle 80% of its filled states, over all its element's atoms, and its marks are the means around their 10% and 90% points. Its count includes its share of the bonds, so a formally empty shell has one too.", "What a shell has below the lowest energy that is counted, as in the 2s bands of N, O and F, is left out, so its count can be short.", "Energies are from the valence-band top, and states are counted down to −12 eV. A shell may have gaps between its marks, so its centre is a mean and needn't be a level. Weight in a distant band can pull a mark far out, and the centre too.", "The shares of the highest filled and the lowest empty state are means over any states that are degenerate with them. Those within 0.3 eV can differ, since a flatter band nearby can outweigh that state.", "The d shell of Y is wide enough to take in part of the neighbours' states, so its weight in the filled states can be too high.", "The remaining notes are on the crystal's structure and ground state.", "The gap in r²SCAN is typically 20 to 30% too narrow, by our tests."], "caution": "Some of these results are doubtful; see the notes after them.", "values": {"filled_shells": {"Y 4d": {"electrons_per_atom": 1.2, "centre_eV": -1.88, "lower_mark_eV": -2.7, "upper_mark_eV": -0.8}, "O 2p": {"electrons_per_atom": 4.9, "centre_eV": -1.33, "lower_mark_eV": -2.5, "upper_mark_eV": -0.3}}, "shares_within_0.3_eV_of_the_valence_band_top_percent": {"O 2p": 94, "Y 4d": 3, "the rest": 3}, "shares_within_0.3_eV_of_the_conduction_band_bottom_percent": {"Y 4d": 26, "O 2p": 9, "the rest": 65}, "shares_of_the_highest_filled_state_percent": {"O 2p": 96, "Y 4d": 2, "the rest": 2}, "shares_of_the_lowest_empty_state_percent": {"Y 4d": 22, "O 2p": 6, "the rest": 72}}, "structure": {"cell": {"a": 10.61}, "sites": [["Y", "8a", 0, 0, 0], ["Y", "24d", 0.2825, 0, 0.25], ["O", "48e", 0.0983, 0.1408, 0.6299]], "relaxed_in": "r²SCAN", "starting_structure": "a measured one from the Crystallography Open Database"}, "ground_state": {"method": "r²SCAN", "program": "our DFT code", "energy_above_hull_meV_per_atom": 0, "magnetic_order": "none"}, "notes_on_the_results": {"notes": ["The rest of the states lies in shells that aren't named, such as most elements' outer s, or in no orbital, as between the atoms. At the conduction-band bottom it is so large that the named shells are a poor description. Most metals' empty p shells aren't projected on, so their neighbours' counts and shares take in part of that weight.", "The remaining notes are on the crystal's structure and ground state.", "Only estimates put some other structures of this formula higher, so one may still be lower. They rest partly on a stored DFT result in ABINIT's r²SCAN, shifted by a fit to the scale of our DFT code's r²SCAN, and partly on structures that a learned potential relaxed, and DFT didn't."]}, "run_times": {"this_property": ["Our DFT code, r²SCAN single point with density of states (40 atoms, 4×4×4 k-mesh, 8×8×8 k-mesh for the density of states): 38 s on 16 vCPUs (AMD EPYC)."]}}